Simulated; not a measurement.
{"formula": "Y10In3Sn3", "space_group": "P-62m", "property": "orbital make-up of the electronic states", "method": {"name": "r²SCAN, with Löwdin's projections of the states", "program": "our DFT code", "known_error": "In our tests on 61 crystals, our DFT code and VASP agreed within 0.05 eV on a centre and 1 point on a share nine times in ten, but another choice of orbitals often changes a share by 10 to 60% of itself, and typically moves a centre by 0.1 eV, or by 0.3 for an early metal's d and 0.7 for a metal's p."}, "notes": ["Our DFT code projects the states on free atoms' orbitals, made orthogonal by Löwdin's method, and our own script averages over energy, so counts and shares are approximate.", "A shell's centre is the mean energy of the middle 80% of its filled states, over all its element's atoms, and its marks are the means around their 10% and 90% points. Its count includes its share of the bonds, so a formally empty shell has one too.", "Energies are from the Fermi level, and states are counted down to −17 eV. A shell may have gaps between its marks, so its centre is a mean and needn't be a level. Weight in a distant band can pull a mark far out, and the centre too.", "Densities of states are of both spins, and are converged to about 5%, except beside narrow peaks and in dips. Those at the Fermi level are averaged over about 0.1 eV, so beside a steep edge they take in its tail.", "The rest of the states lies in shells that aren't named, such as most elements' outer s, or in no orbital, as between the atoms. Most metals' empty p shells aren't projected on, so their neighbours' counts and shares take in part of that weight.", "The d shell of Y is wide enough to take in part of the neighbours' states, so its weight in the filled states and at the Fermi level can be too high.", "These states are calculated without spin–orbit coupling, which would split In 5p and Sn 5p."], "caution": "The crystal's structure or ground state is in some doubt; see the notes after the results.", "structure": {"cell": {"a": 8.964, "c": 6.696}, "sites": [["Y", "3f", 0.2404, 0, 0], ["Y", "3g", 0.7603, 0, 0.5], ["Y", "4h", "1/3", "2/3", 0.2462], ["In", "3f", 0.6027, 0, 0], ["Sn", "3g", 0.397, 0, 0.5]], "relaxed_in": "r²SCAN", "starting_structure": "a calculated one from the Alexandria database"}, "values": {"filled_shells": {"Y 4d": {"electrons_per_atom": 1.9, "centre_eV": -1.43, "lower_mark_eV": -4.9, "upper_mark_eV": -0.3}, "In 5s": {"electrons_per_atom": 1.2, "centre_eV": -5.43, "lower_mark_eV": -6.2, "upper_mark_eV": -3.5}, "In 5p": {"electrons_per_atom": 2.6, "centre_eV": -1.32, "lower_mark_eV": -3.3, "upper_mark_eV": -0.4}, "Sn 5s": {"electrons_per_atom": 1.3, "centre_eV": -7.44, "lower_mark_eV": -8.0, "upper_mark_eV": -5.3}, "Sn 5p": {"electrons_per_atom": 3.2, "centre_eV": -2.01, "lower_mark_eV": -3.4, "upper_mark_eV": -0.8}}, "states_at_the_fermi_level_per_eV_per_atom": 0.42, "mean_states_per_eV_per_atom_in_ranges_from_the_fermi_level": {"−1.5 to 0 eV": 0.87, "−0.3 to 0 eV": 0.57, "0 to 0.3 eV": 0.61, "0 to 1.5 eV": 0.78}, "shares_at_the_fermi_level_percent": {"Y 4d": 79, "In 5p": 11, "Sn 5p": 4, "the rest": 6}, "states_at_the_fermi_level_per_eV_per_atom_of_its_element": {"Y 4d": 0.52, "In 5s": 0.005, "In 5p": 0.23, "Sn 5s": 0.004, "Sn 5p": 0.092}}, "ground_state": {"method": "r²SCAN", "program": "our DFT code", "energy_above_hull_meV_per_atom": 0, "magnetic_order": "ferromagnetic"}, "notes_on_the_results": {"notes": ["Within 1.5 eV of the Fermi level the density of states, per eV and atom and averaged over about 0.1 eV, is highest (1.50) at −0.50 eV. It stays above half of that from −1.28 to −0.23 eV. Within 1.5 eV of the Fermi level it is lowest (0.41) at −0.05 eV.", "The remaining notes are on the crystal's structure and ground state.", "DFT often gives a metal weak moments that the real one lacks, so this one's may not be real."]}, "run_times": {"this_property": ["Our DFT code, r²SCAN single point with density of states (16 atoms, 150 k-points, 810-point k-mesh for the density of states, spin-polarised): 2.7 min on 16 vCPUs (AMD EPYC)."]}}